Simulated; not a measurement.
{"formula": "Hf4Zn2CN", "space_group": "P-3m1", "property": "optical response and colour of a metal", "method": {"name": "r²SCAN", "program": "dft", "known_error": "In our tests on 21 metals, its reflectance near 633 nm missed the measured one by 4 percentage points in the median, but by 19 to 28 in copper, TiN and AuAl₂, and in an earlier test by 38 in VN."}, "notes": ["The spectrum is that of independent particles, without local fields or spin–orbit coupling. The free electrons' damping isn't calculated, but taken as 0.1 eV. The transitions between bands are smeared by 0.1 eV, and their lifetimes, which would smooth peaks and dips, are left out.", "A reflectance is a flat surface's at normal incidence, and the colour is that of its mirror reflection in daylight. They and ε are means over polarisations. The film is free-standing and has that mean ε, and the sunlight is AM1.5G. The sphere is far smaller than the wavelength, and a value for a range is a mean over photon energy.", "The lowest plasmon is taken as the first energy at which ε₁ rises through zero with an ε₂ under 2, or under 5 if that zero is sharp. The strongest peak of energy loss can lie far higher. Over 8 eV ε₁ often grazes zero, so the plasmon can be many eV wide, and another zero could have counted. Its energy hasn't been tested against measurement."], "values": {"unscreened_plasma_energy_of_free_electrons_eV": 4.21, "least_unscreened_plasma_energy_over_polarisations_eV": 1.89, "polarisation_of_plasmon_and_onset": "across c", "lowest_plasmon_eV": 15.65, "interband_onset_eV": null, "reflectance_percent": {"450 nm": 44, "550 nm": 46, "633 nm": 50, "650 nm": 49}, "permittivity_at_633_nm": {"ε1": 0.72, "ε2": 17}, "interband_ε2": {"0.5 eV": 26, "0.75 eV": 27, "1 eV": 28, "1.25 eV": 24, "1.5 eV": 18, "2 eV": 16, "3 eV": 12, "5 eV": 5.3}, "colour_CIELAB": {"L*": 74, "a*": 5, "b*": 4, "C*": 6}, "sunlight_absorbed_by_an_opaque_piece_percent": 46, "daylight_through_a_10_nm_film_percent": 33, "width_of_hyperbolic_range_eV": 0.0, "absorption_of_a_small_sphere_in_water_um2_per_um3": {"400 to 700 nm": 18, "700 to 1350 nm": 6.7}, "mean_interband_ε2_from_800_to_2500_nm": 25}, "structure": {"cell": {"a": 3.242, "c": 13.985}, "sites": [["Hf", "2d", "1/3", "2/3", 0.0902], ["Hf", "2d", "1/3", "2/3", 0.4119], ["Zn", "2d", "1/3", "2/3", 0.7473], ["C", "1a", 0, 0, 0], ["N", "1b", 0, 0, 0.5]], "relaxed_in": "r²SCAN", "starting_structure": "a calculated one from the Open Quantum Materials Database"}, "ground_state": {"method": "r²SCAN", "program": "dft", "energy_above_hull_meV_per_atom": 116, "magnetic_order": "none"}, "notes_on_the_results": {"notes": ["The free electrons' plasma energy is 4.21 eV (5.0 across c and 1.9 along c). The plasmon is given for light polarised across c, where the crystal conducts best. That polarisation's ε₁ first rises through zero at 1.82 eV, but with an ε₂ of 14 that is too damped to count as a plasmon. The lowest zero that is sharp, or has little loss, is the plasmon at 15.65 eV. By axis, the lowest plasmons are: none under 8 eV (a zero at 1.82 eV is too damped) across c and 4.90 eV (a zero at 0.33 eV is too damped) along c.", "For light polarised across c, the ε₂ of the transitions between bands is already over 1 at 0.3 eV, the lowest energy that is looked at, so no onset is given. A clear window, in which it stays under 1 just above the plasmon, is looked for only where the plasmon lies under 5 eV.", "Between 0.5 and 5 eV, a small sphere of it in water absorbs with its most prominent peak at 4.80 eV, where its cross-section for each volume is 65 μm² per μm³ and ε is −0.96 + 4.8i for the polarisation that absorbs most. The sphere's plasmon needs ε₁ near −3.5 and a small ε₂.", "From 0.34 eV to 1.82 eV, ε₁ is negative for one polarisation and positive for another, and that is the widest of several such stretches. But to count as hyperbolic it has to be larger in size than ε₂ in both, and no such range is 0.05 eV wide. Within that stretch it comes nearest at 0.61 eV, where ε is −45 + 32i across c and 23 + 30i along c."]}, "run_times": {"this_property": ["r²SCAN single point with independent-particle optics (8 atoms, 676 k-points, 129 bands, k·p interpolation between the k-points): 2.5 min on 4 vCPUs (Intel Xeon)."]}}